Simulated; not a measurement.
{"formula": "CaMgAu5", "space_group": "I-4m2", "property": "electron–phonon coupling and superconductivity", "method": {"name": "Harmonic phonons and their coupling to the electrons by linear response in PBEsol, with spin–orbit coupling, and then the isotropic Eliashberg equations, with an assumed μ* of 0.13, the conventional value (arXiv:cond-mat/9604124), which we take at the phonons' root mean square energy", "program": "dft", "known_error": "In our tests on 11 heavy superconductors it gave 0.4 to 3.4 times the measured transition temperatures, and typically 0.8 times."}, "notes": ["The mesh of phonons stands for a supercell 16 Å wide. The electrons' smearing of 0.4 eV, with which the phonons were calculated, can hide a weak charge-density wave. For the sums over the Fermi surface, the phonons and their coupling were interpolated onto a much denser mesh.", "A transition temperature of zero means that none was found down to 0.1 K.", "It's in PBEsol since we don't run r²SCAN's linear response with spin–orbit coupling."], "caution": "Some of these results are doubtful; see the notes after them.", "structure": {"cell": {"a": 7.115, "c": 5.367}, "sites": [["Ca", "2a", 0, 0, 0], ["Mg", "2c", 0, 0.5, 0.25], ["Au", "2d", 0, 0.5, 0.75], ["Au", "8g", 0.3021, 0.3021, 0]], "relaxed_in": "r²SCAN", "starting_structure": "a calculated one, made by putting other elements into a structure from the Materials Project or the Crystallography Open Database and relaxing it with the learned potential PET-OMat"}, "values": {"electron_phonon_coupling_lambda": 0.32, "lambda_by_the_element_that_moves": {"Ca": 0.03, "Mg": 0.02, "Au": 0.27}, "three_lowest_branches_share_of_lambda_percent": 32, "most_strongly_coupled_share_of_the_zone_that_gives_half_of_lambda_percent": 46, "superconducting_temperature_K": 0.0, "superconducting_temperature_at_other_mu_star_K": {"0.10": 0, "0.16": 0}, "superconducting_temperature_anisotropic_K": 0.0, "sommerfeld_coefficient_with_phonon_enhancement_mJ_per_K2_per_mol_of_formula_units": 7.7, "states_of_both_spins_at_fermi_level_per_eV_per_atom": 0.35, "plasma_energy_eV": 4.6, "root_mean_square_fermi_speed_1e6_m_per_s": 0.66, "coupling_weighted_logarithmic_mean_phonon_energy_meV": 8.7, "coupling_weighted_root_mean_square_phonon_energy_meV": 12, "lambda_times_mean_square_phonon_energy_meV2": 46, "phonon_energy_below_which_half_of_lambda_lies_meV": 8.4, "highest_phonon_energy_meV": 38}, "ground_state": {"method": "r²SCAN", "program": "dft", "energy_above_hull_meV_per_atom": 0, "magnetic_order": "none"}, "notes_on_the_results": {"notes": ["The values aren't for the structure given, but for the one to which it relaxes again in PBEsol without spin–orbit coupling, where its volume is 2.5% smaller.", "With an eighth of the points on the mesh for the Fermi surface, λ comes out within 1%. The full mesh's density of states is within 3% of the converged one. The phonons' own mesh wasn't refined. The phonons were calculated directly at none of the wavevectors that would double the primitive cell, so an instability there could be missed."]}, "run_times": {"this_property": ["PBEsol single point, 2 runs (7 atoms): 9 s (96 k-points) and 28 s (720 k-points) on 4 vCPUs (Intel Xeon).", "PBEsol relaxation (7 atoms, 7×7×7 k-mesh, 6 steps): 23 s on 4 vCPUs (Intel Xeon).", "PBEsol+SOC DFPT electron–phonon coupling with its ground state, Boltzmann resistivity and Eliashberg equations (7 atoms, 6×6×6 k-mesh, 3×3×3 q-mesh, 16×16×16 fine k- and q-mesh): 28 min on 60 vCPUs (Intel Xeon).", "Together these used 28 vCPU-hours."]}}